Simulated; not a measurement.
{"formula": "Tm4Ni13C4", "space_group": "Cmmm", "property": "plasma frequency and Fermi velocity", "method": {"name": "r²SCAN", "program": "Our DFT code and BoltzTraP2 26.3.1", "known_error": "In our tests on 28 metals, its plasma frequencies missed the measured ones by 13% in the median and were mostly too high, most of all in the magnets Fe and FeSn, at 1.7 and 2.6 times the measured."}, "notes": ["BoltzTraP2 interpolated the bands from 917 irreducible k-points. The sums over the Fermi surface are at 300 K, without spin–orbit coupling. The plasma frequency is Drude's, unscreened. All electrons are taken to have one mean free path λ, which isn't calculated. Correlations that make electrons heavier are left out.", "The remaining notes are on the crystal's structure and ground state.", "Tm is calculated as trivalent, with its 4f electrons held in the core, so their moment and levels are left out. Its PAW file is pslibrary's, regenerated with an added f projector that was set by agreement with VASP."], "values": {"plasma_frequency_eV": 2.04, "rms_fermi_velocity_1e5_m_per_s": 2.02, "resistivity_times_mean_free_path_1e-16_ohm_m2": 26.7, "lowest_plasma_frequency_eV": 1.82, "highest_plasma_frequency_eV": 2.15, "resistivity_times_mean_free_path_along_best_axis_1e-16_ohm_m2": 24.3, "resistivity_times_mean_free_path_along_worst_axis_1e-16_ohm_m2": 30.1}, "structure": {"cell": {"a": 11.566, "b": 11.826, "c": 3.799}, "sites": [["Tm", "4g", 0.1522, 0, 0], ["Tm", "4i", 0, 0.3132, 0], ["Ni", "2c", 0.5, 0, 0.5], ["Ni", "4e", 0.25, 0.25, 0], ["Ni", "4g", 0.3766, 0, 0], ["Ni", "8q", 0.1072, 0.1776, 0.5], ["Ni", "8q", 0.1827, 0.3921, 0.5], ["C", "4f", 0.25, 0.25, 0.5], ["C", "4j", 0, 0.0573, 0.5]], "relaxed_in": "r²SCAN", "starting_structure": "a calculated one from the Materials Project"}, "ground_state": {"method": "r²SCAN", "program": "our DFT code", "energy_above_hull_meV_per_atom": 0, "magnetic_order_without_4f_moments": "none"}, "notes_on_the_results": {"notes": ["The plasma frequency is 2.15 eV along a, 2.12 along b and 1.82 along c, with a root mean square of 2.04. On their own k-mesh, these sums have 0.48 states per eV and atom at the Fermi level.", "The resistivity times λ is 24.3 × 10⁻¹⁶ Ω m² along a, 26.2 along b and 30.1 along c, with a harmonic mean of 26.7."]}, "run_times": {"this_property": ["Our DFT code, r²SCAN single point with band energies, 8 runs (21 atoms, 192 k-points): from 15 s (bands at 139 k-points) to 69 s (bands at 320 k-points) on 16 vCPUs (AMD EPYC), summing to 6.8 min.", "BoltzTraP2, band interpolation and Boltzmann transport, 4 runs (21 atoms, 11 bands): from 4 s (60 irreducible k-points) to 6 s (917 irreducible k-points) on 4 vCPUs (AMD EPYC), summing to 18 s.", "Together these used 1.8 vCPU-hours."]}}